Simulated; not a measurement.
{"reaction": "[VF₃(H₂O)₃] + F⁻ ⇌ [VF₄(H₂O)₂]⁻ + H₂O", "what": "Binding of F⁻, to give V(III) with 4 × fluoride, at a net charge of −1", "ligand": {"name": "fluoride", "as_a_neutral_molecule": "HF", "SMILES_without_its_movable_protons,_and_with_its_donors_numbered": "[F-:1]"}, "about": "An equilibrium in water at 25 °C and infinite dilution, of the sort that decides what wet etches, cleans and polishes dissolve and keep in solution. A complex here has one central atom, and is given in its lowest form found, with whatever number of bound waters that has. Ions and ligands are crossed to fill series, so many of these species would really precipitate, polymerise or react further, or form too slowly to be seen, and none of that is considered.", "series": ["Binding of F⁻, to give M(III) with 4 × fluoride, at a net charge of −1", "Binding of L, with a charge of −1, to give V(III) with 4 × L, at a net charge of −1", "Binding of F⁻, to give V(III) with n × fluoride, at a net charge of +3 − n"], "method": {"solvent": "There are two models of the water, both inside a continuum. The fuller one gives each solute 12 explicit outer waters, beyond any that are bound to its centre. The other has no outer waters. The continuum has no hydrogen bonds, and hydrates small or highly charged ions too weakly, so without outer waters a reaction that neutralises charge is often too favourable by many powers of ten.", "structures": "The learned potential OrbMol-v2, with a cheap continuum and corrections from DFT, searched the number of bound waters, the donors, the protons' places, the shape and the conformation. The lowest forms were then relaxed in B3LYP-D4 by PySCF, in C-PCM water with SMD's radii, with def2-SVP on H to F, def2-TZVP on heavier atoms (less the main groups' f functions), and diffuse functions on N, chalcogens and halogens. They were ranked by their free energy in ωB97M-V, the main method, less 8 kJ/mol for each bound water, which is our estimate of its gain from outer waters. The lowest was given outer waters, as were any close second and any likely form with one or two more bound waters, which may last only among outer ones. The lowest of those was then taken, by that method and the potential's vibrations, or by DFT's own where those were in doubt. It's used in every method. The model with no outer waters uses the form from which that cluster was begun, which needn't be its own lowest. Except under its clusters, a species is described below as it is with no outer waters.", "outer_waters": "The learned potential searched about 250 arrangements of the outer waters on that form, and B3LYP-D4 relaxed the whole of the likeliest cluster in which the solute keeps its protons and ligands. Its vibrations are from one-sided differences of DFT's forces, less the potential's estimate of their anharmonic error. A solute X has the chemical potential of X(H₂O)₁₂, less that of (H₂O)₁₂ at a twelfth of the liquid's concentration. One minimum so stands for the liquid's many arrangements. Bound waters may come off as it relaxes, which leaves more than 12 outer ones, and those further ones are subtracted at water's own chemical potential. The solute's conformation isn't searched again among the waters, so it may keep an inner hydrogen bond that they would really open. A free ligand, or an ion with only water's ligands, usually has the mean of two or three independent searches. Any CCSD(T) value with outer waters is ωB97M-V's, plus what CCSD(T) changes in the reaction without them, in which each proton is for this counted as H₃O⁺ less H₂O. There is none if a species has another form among the waters.", "free_energies": "All methods share the terms for nuclear motion: a rigid rotor with B3LYP-D4's unscaled harmonic vibrations, from differences of its forces, with Grimme's free-rotor entropy for modes under about 100 cm⁻¹. Small imaginary wavenumbers, which waters' nearly free turns often give, count as real. The terms include the spin's multiplicity and the symmetry number, which for a complex and its clusters is that of its donors on the nearest ideal polyhedron, halved if it's chiral and its ligand isn't. A linear complex has the whole molecule's, if that is larger. Other forms, conformers and orbital degeneracy aren't counted. Solutes are at 1 mol/L, and water is the pure liquid.", "stand_ins": "So it searched again, with a closed-shell element standing in for the centre, for the forms and outer waters of [VF₄(H₂O)₂]⁻. DFT relaxed both results with the real element, and the second was taken if it was clearly lower or a new form.", "energies": "Final energies are single points by PySCF, in the def2-TZVPD basis with density fitting, in SMD's continuum of water at 25 °C, with SMD18's radii for Br and I and at least 2 Å for each metal. Elements past Kr have def2's scalar-relativistic core potentials, and there is no other relativity, no spin–orbit coupling and no counterpoise correction. The second continuum is C-PCM, with 1.2 times the van der Waals radii (1.32 Å for H, and at least 2.4 Å for metals) and no surface tensions. The values in a vacuum are on the same structures. There most ions with two or more negative charges don't bind their last electrons, which only the basis holds in. Open shells are unrestricted. Several fillings of the centre's open shell were tried where its levels lie close.", "water": "With outer waters, a water molecule's chemical potential is the step from (H₂O)₁₂ to (H₂O)₁₃, by the means of about 16 searches of each. Without them, it's that of one molecule in the continuum, at 55.34 mol/L.", "properties": "Charges, spins and Wiberg's bond orders are of ωB97M-V's orbitals in SMD, in intrinsic atomic orbitals that are built on the free atoms' Hartree–Fock orbitals. The frontier levels are that calculation's too, where the lowest empty one is often a diffuse state, and the dipole is about the centre of mass.", "tests": "Of 464 species that were searched again with twice the starts, 13 came out over 14 kJ/mol lower with outer waters, which is 2.5 powers of ten in a constant, and 13 as much higher. The largest fall was 25 kJ/mol. Of 925 searches of outer waters on ions that had several, 1 ended over 25 kJ/mol above their middle one, or the lower of two. Such a stray is left out, but wouldn't be noticed in a complex with a ligand, which nearly always has only one. In 189 reactions with no outer waters, ωB97M-V/def2-QZVPPD was 2.9 kJ/mol from the main method on average (4.2% of their free energies' mean size). In 189 reactions with no outer waters, ωB97M-V by Psi4 was 0.9 kJ/mol from the main method on average (1.3% of their free energies' mean size).", "runs": "The runs below include those on rival forms, whose warnings needn't apply to the forms that are used."}, "results": [{"model": "with 12 outer waters", "equation": "[VF₃(H₂O)₃] + F⁻ ⇌ [VF₄(H₂O)₂]⁻ + H₂O", "known_error": "Against 553 binding constants that were measured, or follow from measured constants, ωB97M-V's values with 12 outer waters were 2.5 powers of ten off on average (50% of their mean size), with a mean error of +1.8. The other methods' average misses were: PBE0-D3(BJ) 3.3, r²SCAN-D4 2.9, CCSD(T) 2.5 (on 131). Between like-charged cases that differ only in the ion or the ligand, the 2741 changes were off by 67% of their measured mean size, and 92% of the 1754 of a power of ten or more had the right sign. Within one oxidation state, the 2708 changes were off by 67% of their measured mean size, and 92% of the 1736 of a power of ten or more had the right sign. The check of ωB97M-V, whose marks were 2 powers of ten, 50% and 85%, was missed. For the 270 with a ligand that we class, like this one, as binding by one donor, the mean error was +0.3, with a standard deviation of 1.9. For the 16 with this case's charges, the mean error was −0.1, with a standard deviation of 2.0. For the 44 with this ligand, the mean error was +0.1, with a standard deviation of 1.5. Too few have this ion to give an error for those.", "scatter": "Independent searches of one solute's outer waters scatter by about 6 kJ/mol, which here is a standard deviation of about 1.5 in the value.", "log₁₀ K of binding": {"ωB97M-V": 2.0, "PBE0-D3(BJ)": 1.5, "r²SCAN-D4": 1.2}, "agreement": "The 3 methods agree in sign, and span 0.8, or 40% of ωB97M-V's value. They share the structures and the model of the water, whose errors aren't in that spread."}, {"model": "with no outer waters", "equation": "[VF₃(H₂O)₃] + F⁻ ⇌ [VF₄(H₂O)₂]⁻ + H₂O", "known_error": "Against 553 binding constants that were measured, or follow from measured constants, ωB97M-V's values with no outer waters were 9.3 powers of ten off on average (185% of their mean size), with a mean error of +9.3. The other methods' average misses were: PBE0-D3(BJ) 10.0, r²SCAN-D4 10.1, LC-ωPBE-D3(BJ) 10.4, CCSD(T) 9.1 (on 188). Between like-charged cases that differ only in the ion or the ligand, the 2741 changes were off by 121% of their measured mean size, and 93% of the 1754 of a power of ten or more had the right sign. Within one oxidation state, the 2708 changes were off by 120% of their measured mean size, and 93% of the 1736 of a power of ten or more had the right sign. The check of ωB97M-V, whose marks were 2 powers of ten, 50% and 85%, was missed. For the 270 with a ligand that we class, like this one, as binding by one donor, the mean error was +6.9, with a standard deviation of 5.1. For the 16 with this case's charges, the mean error was +8.7, with a standard deviation of 4.2. For the 44 with this ligand, the mean error was +14.4, with a standard deviation of 3.7. Too few have this ion to give an error for those.", "log₁₀ K of binding": {"ωB97M-V": 13.6, "PBE0-D3(BJ)": 13.3, "r²SCAN-D4": 13.7, "LC-ωPBE-D3(BJ)": 12.5}, "agreement": "The 4 methods agree in sign, and span 1.2, or 9% of ωB97M-V's value. They share the structures and the model of the water, whose errors aren't in that spread.", "in_another_continuum": {"ωB97M-V in C-PCM": 14.0}}], "free_energy's_parts_kJ_per_mol": {"ωB97M-V energy in a vacuum": -194.7, "ωB97M-V SMD solvation": 120.9, "B3LYP-D4 nuclear motion, with spin and symmetry": -3.6, "total with no outer waters": -77.4, "ωB97M-V change to the model with outer waters": 66.1, "total with 12 outer waters": -11.3}, "species": [{"species": "[VF₃(H₂O)₃]", "spin": "triplet", "spins_tried": ["triplet"], "ωB97M-V_⟨S²⟩": 2.005, "coordination_number": 6, "shape": "octahedral", "opposite_each_other": ["F and F", "F and H₂O", "H₂O and H₂O"], "bonds_to_the_centre": [{"donor": "F", "B3LYP-D4_lengths_Å": [1.851, 1.875, 1.875], "ωB97M-V_bond_orders": [0.6, 0.54, 0.54]}, {"donor": "H₂O", "B3LYP-D4_lengths_Å": [2.126, 2.127, 2.185], "ωB97M-V_bond_orders": [0.28, 0.28, 0.23]}], "ωB97M-V_charges_e": {"V": 1.53, "F, on average": -0.66, "H₂O, on average": 0.15}, "ωB97M-V_spin_on_the_centre": 1.93, "most_positive_proton": {"on": "O", "ωB97M-V_charge_e": 0.436, "B3LYP-D4_bond_length_Å": 0.972}, "ωB97M-V_levels_eV": {"highest filled": -9.085, "lowest empty": 0.576}, "ωB97M-V_dipole_D": 10.95, "ωB97M-V_SMD_solvation_energy_kJ_per_mol": -163.8, "B3LYP-D4_zero_point_energy_kJ_per_mol": 207.8, "symmetry_number": 2, "searched": {"relaxations by the learned potential": 176, "constitutions ranked by DFT": 7, "forms that DFT began to relax": 8}, "its_clusters_with_outer_waters": [{"hydrogen_bonds_given_to_the_outer_waters": 6, "hydrogen_bonds_taken_from_them": 6, "ωB97M-V_charge_on_them_e": 0.16, "B3LYP-D4_bonds_to_the_centre_Å": {"F": [1.892, 1.925, 1.931], "H₂O": [2.058, 2.066, 2.115]}, "ωB97M-V_chemical_potential_less_that_with_no_outer_waters_kJ_per_mol": -22.6}]}, {"species": "F⁻", "spin": "singlet", "ωB97M-V_most_negative_donor's_charge_e": -1.0, "ωB97M-V_levels_eV": {"highest filled": -10.196, "lowest empty": 3.901}, "ωB97M-V_dipole_D": 0.0, "ωB97M-V_SMD_solvation_energy_kJ_per_mol": -358.7, "B3LYP-D4_zero_point_energy_kJ_per_mol": 0.0, "symmetry_number": 1, "its_clusters_with_outer_waters": [{"hydrogen_bonds_given_to_the_outer_waters": 0, "hydrogen_bonds_taken_from_them": 5, "ωB97M-V_charge_on_them_e": -0.36, "ωB97M-V_chemical_potential_less_that_with_no_outer_waters_kJ_per_mol": -73.5}, {"hydrogen_bonds_given_to_the_outer_waters": 0, "hydrogen_bonds_taken_from_them": 4, "ωB97M-V_charge_on_them_e": -0.35, "ωB97M-V_chemical_potential_less_that_with_no_outer_waters_kJ_per_mol": -68.4}, {"hydrogen_bonds_given_to_the_outer_waters": 0, "hydrogen_bonds_taken_from_them": 4, "ωB97M-V_charge_on_them_e": -0.33, "ωB97M-V_chemical_potential_less_that_with_no_outer_waters_kJ_per_mol": -70.5}]}, {"species": "[VF₄(H₂O)₂]⁻", "spin": "triplet", "spins_tried": ["triplet"], "ωB97M-V_⟨S²⟩": 2.005, "coordination_number": 6, "shape": "octahedral", "opposite_each_other": ["F and F", "F and H₂O", "F and H₂O"], "bonds_to_the_centre": [{"donor": "F", "B3LYP-D4_lengths_Å": [1.896, 1.897, 1.901, 1.902], "ωB97M-V_bond_orders": [0.51, 0.51, 0.51, 0.51]}, {"donor": "H₂O", "B3LYP-D4_lengths_Å": [2.209, 2.209], "ωB97M-V_bond_orders": [0.22, 0.22]}], "ωB97M-V_charges_e": {"V": 1.54, "F, on average": -0.69, "H₂O, on average": 0.12}, "ωB97M-V_spin_on_the_centre": 1.9, "most_positive_proton": {"on": "O", "ωB97M-V_charge_e": 0.428, "B3LYP-D4_bond_length_Å": 0.971}, "ωB97M-V_levels_eV": {"highest filled": -8.469, "lowest empty": 0.731}, "ωB97M-V_dipole_D": 13.82, "ωB97M-V_SMD_solvation_energy_kJ_per_mol": -370.7, "B3LYP-D4_zero_point_energy_kJ_per_mol": 145.9, "symmetry_number": 2, "searched": {"relaxations by the learned potential": 352, "constitutions ranked by DFT": 10, "forms that DFT began to relax": 16}, "other_forms": [{"form": "[VF₄(H₂O)]⁻", "spin": "triplet", "shape": "trigonal bipyramidal", "donors": {"F": 4, "H₂O": 1}, "free_energy_above_it_with_no_outer_waters_kJ_per_mol": {"ωB97M-V": 11.2, "PBE0-D3(BJ)": 3.5, "r²SCAN-D4": 8.9, "LC-ωPBE-D3(BJ)": 4.6}}], "B3LYP-D4_harmonic_wavenumbers_cm⁻¹": "16i 91 113 126 143 162 178 188 204 225 231 278 278 396 412 430 479 496 522 546 581 1559 1562 3754 3756 3830 3831", "B3LYP-D4_atoms_Å": "V 0.000 0.000 0.000; F 1.262 1.314 -0.548; F -1.210 0.472 -1.389; F -0.814 0.975 1.407; F 0.796 -1.507 -0.831; O -1.457 -1.530 0.645; O 1.401 -0.553 1.616; H -1.105 -2.434 0.615; H -1.776 -1.404 1.553; H 1.031 -0.439 2.507; H 1.697 -1.477 1.573", "its_clusters_with_outer_waters": [{"hydrogen_bonds_given_to_the_outer_waters": 4, "hydrogen_bonds_taken_from_them": 6, "ωB97M-V_charge_on_them_e": -0.07, "B3LYP-D4_bonds_to_the_centre_Å": {"F": [1.914, 1.921, 1.944, 1.949], "H₂O": [2.07, 2.113]}, "ωB97M-V_chemical_potential_less_that_with_no_outer_waters_kJ_per_mol": -36.4}], "the_first_cluster's_B3LYP-D4_atoms_Å": "V 0.000 0.000 0.000; F 0.817 1.582 -0.792; F -1.177 -0.205 -1.505; F -1.295 1.106 0.938; F 1.311 -1.152 -0.786; O -0.869 -1.613 0.963; O 1.336 0.185 1.626; H -0.795 -2.570 0.711; H -0.938 -1.557 1.948; H 0.977 0.539 2.477; H 1.788 -0.667 1.879; O 2.989 1.448 -2.374; H 3.254 2.372 -2.491; H 2.188 1.491 -1.803; O -3.297 -1.802 -1.654; H -2.525 -1.191 -1.581; H -3.707 -1.809 -0.756; O -0.586 3.186 2.465; H 0.221 3.458 1.970; H -0.963 2.488 1.881; O 0.291 1.132 3.971; H 0.916 1.370 4.672; H -0.029 1.984 3.569; O -4.467 -1.872 0.858; H -4.059 -1.165 1.421; H -4.203 -2.705 1.277; O -2.123 -4.209 -1.983; H -2.604 -3.340 -1.889; H -2.818 -4.878 -2.081; O 2.457 -2.142 2.389; H 2.335 -2.745 1.609; H 3.416 -2.091 2.522; O -3.328 0.096 2.383; H -2.665 0.518 1.789; H -2.759 -0.412 2.997; O -1.161 -1.185 3.638; H -0.999 -1.850 4.324; H -0.621 -0.397 3.881; O 1.597 3.617 0.775; H 2.435 3.349 1.180; H 1.347 2.860 0.193; O -0.718 -4.223 0.305; H -1.130 -4.808 0.958; H -1.258 -4.313 -0.528; O 1.980 -3.556 0.104; H 1.780 -2.691 -0.326; H 1.090 -3.960 0.201"}], "run_times": ["a search by a learned potential (OrbMol-v2, with a cheap continuum), with single points and forces by B3LYP-D4 in C-PCM water in PySCF, 2 runs (11 to 13 atoms): 128 to 219 s each on 8 vCPUs (AMD EPYC).", "relaxation of the likeliest forms by B3LYP-D4 in C-PCM water, in PySCF, 3 runs (11 to 13 atoms): 366 to 581 s each on 8 vCPUs (AMD EPYC, Intel Xeon).", "a search by a learned potential (OrbMol-v2, with a cheap continuum), with single points by B3LYP-D4 in C-PCM water in PySCF (3 atoms): 18 s on 8 vCPUs (AMD EPYC).", "relaxation of the likeliest forms by B3LYP-D4 in C-PCM water, in PySCF (3 atoms): 17 s on 4 vCPUs (AMD EPYC).", "vibrations by B3LYP-D4 in C-PCM water, in PySCF, 2 runs (3 to 8 atoms): 5 to 278 s each on 4 vCPUs (AMD EPYC).", "def2-TZVPD single points in PySCF, in four functionals in SMD water, and in ωB97M-V also in C-PCM and a vacuum, 10 runs (1 to 13 atoms): 8 to 526 s each on 4 vCPUs (AMD EPYC, Intel Xeon).", "vibrations by B3LYP-D4 in C-PCM water, in PySCF, 2 runs (11 to 13 atoms): 157 to 158 s each on 16 vCPUs (AMD EPYC).", "a search of outer waters by a learned potential (OrbMol-v2, with a cheap continuum), 5 runs (37 to 49 atoms): 409 to 814 s each on 32 vCPUs (AMD EPYC, Intel Xeon).", "relaxation with outer waters by B3LYP-D4 in C-PCM water, in PySCF, 6 runs (37 to 49 atoms): 219 to 2,814 s each on 16 vCPUs (AMD EPYC).", "vibrations with outer waters by B3LYP-D4 in C-PCM water, in PySCF, 8 runs (37 to 49 atoms): 590 to 2,021 s each on 32 vCPUs (AMD EPYC, Intel Xeon).", "def2-TZVPD single points in PySCF, in three functionals in SMD water, 2 runs (47 to 49 atoms): 1,242 to 1,525 s each on 16 vCPUs (AMD EPYC).", "single point by B3LYP-D4 in C-PCM water, in PySCF (1 atoms): 10 s on 4 vCPUs (AMD EPYC).", "def2-TZVPD single points in PySCF, in three functionals in SMD water, 3 runs (37 atoms): 510 to 528 s each on 8 vCPUs (AMD EPYC).", "a search by a learned potential (OrbMol-v2, with a cheap continuum and a closed-shell stand-in for the centre), with single points and forces by B3LYP-D4 in C-PCM water in PySCF (11 atoms): 117 s on 8 vCPUs (AMD EPYC).", "a search of outer waters by a learned potential (OrbMol-v2, with a cheap continuum), with a closed-shell stand-in for the centre (47 atoms): 978 s on 32 vCPUs (Intel Xeon)."]}